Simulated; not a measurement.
{"fragment": "CH2N", "formula": "CH2N", "face": "Ni(111)", "about": "Part of a network of reactions for the thermal atomic layer deposition of Ni on itself. The slab was cut from the crystal at rev-vdW-DF2's lattice (a = 3.497 Å), and is 6.1 Å thick, with its lowest 50% of atoms held. It's a magnet in rev-vdW-DF2, with up to 0.7 μB on an atom, and the learned potentials that proposed its structures take no spin. In rev-vdW-DF2's tests of this slab with Cl, CO and an adatom, a finer k-mesh than the energies' moved an energy of adsorption by up to 0.01 eV (0.8%), a wider cell (where the site was the same) by 0.007 eV (0.4%), and more held layers by 0.01 eV (0.6%), where the percentages are of those energies' mean size. r²SCAN+rVV10 makes the clean slab a stronger magnet than rev-vdW-DF2 does (0.81 μB an atom against 0.65), and can stand apart on it: counted from CH₄ and H₂, it puts a C atom 0.48 eV higher, against at most 0.13 on the pure metals without spin.", "method": "Plane-wave PAW DFT. rev-vdW-DF2 made the structures and vibrations, from starts that learned potentials proposed, and r²SCAN+rVV10, optB88-vdW and RPBE are single points on those structures. optB88-vdW is close kin to rev-vdW-DF2, so their agreement shows little, and RPBE has no dispersion, so it binds large fragments too weakly. A star marks what is adsorbed. Each fragment is alone in its cell on a clean face, where a film that grows is crowded and rough. Energies are electronic, with no zero-point energy unless they say so. The slab is Ni64, with its lowest 32 atoms held, in a cell of 0.85 nm² by 22.5 Å, with a dipole correction. Its k-mesh is 2×2 shifted for structures and 3×3 shifted for energies, which are extrapolated from a Gaussian smearing of 0.2 eV. Each energy had a search for lower electronic states. rev-vdW-DF2's also tested for a magnet, and the other methods have spin only where it found one. Free molecules and solids were relaxed in rev-vdW-DF2 too, in cells and meshes of their own, and each method has one cutoff for them and the slab. Atoms count as bonded within 1.22 times the sum of their covalent radii plus 0.1 Å, and hollows of different stacking aren't told apart. Wavenumbers are with the slab held still, so by the reduced mass the stretch of a bond to one of its atoms is too low, by up to about half where that atom is much the lighter.", "search": "The learned potential PET-MAD relaxed 40 starts, which were made by docking it at random sites. It then tried 16 changes to the lowest. Another learned potential relaxed 96 more starts. DFT relaxed 2 of the proposed structures.", "known_errors": ["Against 9 binding energies of H, O and small molecules on Ru, Rh and Ir, derived from measurements, the mean absolute error was 0.33 eV (29% of the mean size) in rev-vdW-DF2, 0.49 (43%) in r²SCAN+rVV10, 0.33 (29%) in optB88-vdW and 0.29 (25%) in RPBE. In rev-vdW-DF2, all of them were too strong. RPBE's error is mostly that of NH₃ and two alkanes, which it binds too weakly or not at all. In rev-vdW-DF2, 7 differences between them of over 0.2 eV (0.61 on average) were 25% off, and 100% had the right sign. So rev-vdW-DF2 missed our pass mark (0.2 eV and 25%, with differences under 50% off and 85% right in sign). Trends between faces are barely tested. No measured case had a halogen, a precursor or a large ligand, or was on Mo or a compound.", "A random 75 early fragments were searched again, about three times as hard and from another seed. In rev-vdW-DF2 that found a state over 0.1 eV lower (3% of a mean formation energy) in 6 of them, by at most 0.8 eV. The larger ones among them had had about 50 to 65 starts on PET-MAD, where later ones have 112."], "formation_energy_eV": {"reaction": "CH4(g) + NH3(g) → CH2N* + 2.5 H2(g)", "rev-vdW-DF2": 1.09, "r²SCAN+rVV10": 1.19, "optB88-vdW": 1.06, "RPBE": 1.95, "range": "0.89 eV, 67% of their mean size (0.13 eV without RPBE)", "signs": "agree"}, "in_rev-vdW-DF2": {"bonded": "C to 1 Ni; N to 3 Ni", "bonds_to_the_slab_Å": {"C1–Ni(s)": [2.1], "N4–Ni(s)": [1.84, 1.84, 1.91]}, "own_bonds_Å": {"C1–H2": 1.09, "C1–H3": 1.1, "C1–N4": 1.34}, "bader_charge_e": -0.55, "bader_charges_e": {"C1": 0.41, "H2": 0.06, "H3": 0.06, "N4": -1.08}, "work_function_eV": {"clean": 5.33, "with_it": 4.85}, "d_band_centre_of_the_bonded_atoms_when_clean_eV": -1.46, "moment_of_the_cell_μB": {"clean": 41.45, "with_it": 40.53}, "largest_move_of_a_slab_atom_Å": 0.15, "wavenumbers_cm-1": "161 214 362 425 430 592 890 1086 1293 1446 2978 3072", "poses_and_their_eV_above_it_on_the_structures_mesh": [["C to 1 Ni; N to 3 Ni", 0.0], ["C to 1 Ni; N to 3 Ni", 0.1]], "structure_Å": "C1 0.00 0.00 2.14; H2 -0.94 -0.26 2.64; H3 0.94 -0.27 2.64; N4 0.00 0.98 1.22; Ni(s) 0.00 -0.59 0.12; Ni(s) -1.28 1.67 0.08; Ni(s) 1.27 1.66 0.08"}, "run_times": ["a search for a fragment's poses with the learned potential PET-MAD (68 atoms): 211 s on 16 vCPUs (Intel Xeon).", "relaxations with a learned potential, and not DFT (68 atoms): 12 s on one shared H100.", "rev-vdW-DF2 relaxation of a slab, 3 runs (64 to 68 atoms): 78 to 167 s each on 16 vCPUs (AMD EPYC, Intel Xeon).", "rev-vdW-DF2 single point on a slab, with a search for lower electronic states, 3 runs (64 to 68 atoms): 145 to 200 s each on 16 vCPUs (AMD EPYC, Intel Xeon).", "r²SCAN+rVV10 single point on a slab, with a search for lower electronic states, 2 runs (64 to 68 atoms): 480 to 550 s each on 16 vCPUs (AMD EPYC, Intel Xeon).", "optB88-vdW single point on a slab, with a search for lower electronic states, 2 runs (64 to 68 atoms): 158 to 185 s each on 16 vCPUs (AMD EPYC).", "RPBE single point on a slab, with a search for lower electronic states, 2 runs (64 to 68 atoms): 159 to 316 s each on 16 vCPUs (AMD EPYC, Intel Xeon).", "rev-vdW-DF2 force constants of an adsorbate by finite differences in the DFT code (68 atoms): 1,338 s on 16 vCPUs (Intel Xeon)."]}